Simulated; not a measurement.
{"formula": "CuZnSe2", "space_group": "Pmn2_1", "property": "plasma frequency and Fermi velocity", "method": {"name": "r²SCAN", "program": "The DFT code and BoltzTraP2 26.3.1", "known_error": "In our tests on 28 metals, its plasma frequencies missed the measured ones by 13% in the median and were mostly too high, most of all in the magnets Fe and FeSn, at 1.7 and 2.6 times the measured."}, "notes": ["BoltzTraP2 interpolated the bands from 525 irreducible k-points. The sums over the Fermi surface are at 300 K, without spin–orbit coupling. The plasma frequency is Drude's, unscreened. All electrons are taken to have one mean free path λ, which isn't calculated. Correlations that make electrons heavier are left out."], "caution": "The crystal's structure or ground state is in some doubt; see the notes after the results.", "values": {"plasma_frequency_eV": 3.15, "rms_fermi_velocity_1e5_m_per_s": 3.5, "resistivity_times_mean_free_path_1e-16_ohm_m2": 19.4, "lowest_plasma_frequency_eV": 2.73, "highest_plasma_frequency_eV": 3.73, "resistivity_times_mean_free_path_along_best_axis_1e-16_ohm_m2": 14.3, "resistivity_times_mean_free_path_along_worst_axis_1e-16_ohm_m2": 27.2}, "structure": {"cell": {"a": 3.951, "b": 7.902, "c": 5.486}, "sites": [["Cu", "2a", 0, 0.1215, 0], ["Zn", "2a", 0, 0.6296, 0.0114], ["Se", "2a", 0, 0.3694, 0.2509], ["Se", "2a", 0, 0.8838, 0.2655]], "relaxed_in": "r²SCAN", "starting_structure": "a calculated one from the Alexandria database"}, "ground_state": {"method": "r²SCAN", "program": "dft", "energy_above_hull_meV_per_atom": 47, "magnetic_order": "none"}, "notes_on_the_results": {"notes": ["The plasma frequency is 3.73 eV along a, 2.88 along c and 2.73 along b, with a root mean square of 3.15. On their own k-mesh, these sums have 0.66 states per eV and atom at the Fermi level.", "The resistivity times λ is 14.3 × 10⁻¹⁶ Ω m² along a, 20.8 along c and 27.2 along b, with a harmonic mean of 19.4.", "The remaining notes are on the crystal's structure and ground state.", "Another structure of this formula, one from Alexandria in space group R3m, lies 6 meV per atom below the crystal."]}, "run_times": {"this_property": ["r²SCAN single point with band energies (8 atoms, 280 k-points, bands at 84 k-points): 29 s on 4 vCPUs (Intel Xeon).", "r²SCAN single point with band energies, 4 runs (8 atoms, 280 k-points): from 18 s (bands at 210 k-points) to 31 s (bands at 525 k-points) on 16 vCPUs (Intel Xeon), summing to 98 s.", "BoltzTraP2, band interpolation and Boltzmann transport, 3 runs (8 atoms, 4 bands): from 2 s (84 irreducible k-points) to 3 s (525 irreducible k-points) on 4 vCPUs (AMD EPYC), summing to 7 s.", "Together these used 29 vCPU-minutes."]}}